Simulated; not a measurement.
{"formula": "MnB2", "space_group": "P6/mmm", "property": "sound speeds, the Debye temperature, and rough estimates of the thermal conductivity", "method": {"name": "Christoffel's equation for sound, starting from the crystal as relaxed in PBE+D3", "program": "dft", "run_in": "PBE+D3", "by_quantity": ["Debye temperature, longitudinal speed of sound, transverse speed of sound: PBE+D3, from the elastic constants"], "in_general": "The elastic constants, from strained cells in the ground state's own method, give the speeds and the Debye temperature. Cahill's model gives the conductivity of a glass, and Slack's formula a rough one for the crystal, with no scattering calculated and the anharmonicity guessed from Poisson's ratio. In our test on 51 measured crystals, with r²SCAN's elastic constants, Slack's was typically off by a factor of 2.6, either way. The ground state's own program gives the stresses. Our own scripts fit the elastic constants to them, and apply the published formulas."}, "values": {"longitudinal_sound_speed_of_a_polycrystal_in_km/s": 9.33, "shear_sound_speed_of_a_polycrystal_in_km/s": 5.65, "Debye_mean_of_the_sound_speeds_in_km/s": 6.19, "highest_sound_speed_in_any_direction_in_km/s": 10.34, "lowest_sound_speed_in_any_direction_in_km/s": 5.17, "acoustic_impedance_of_a_polycrystal_in_MRayl": 53.1, "Debye_temperature_from_the_elastic_constants_in_K": 943, "least_lattice_thermal_conductivity_at_300_K_by_Cahill's_model_in_W/(m_K)": 1.86, "lattice_thermal_conductivity_at_300_K_by_Slack's_formula_in_W/(m_K)": null}, "structure": {"cell": {"a": 2.979, "c": 2.905}, "sites": [["Mn", "1a", 0, 0, 0], ["B", "2d", "1/3", "2/3", 0.5]], "relaxed_in": "PBE+D3", "starting_structure": "a measured one from the Crystallography Open Database"}, "notes_on_the_results": {"notes": ["Sound, from the elastic constants by the DFT code's PBE+D3: in a polycrystal 9.33 km/s lengthwise and 5.65 in shear, from a bulk modulus of 253 GPa, a shear modulus of 182 GPa and a density of 5.69 g/cm³. Its acoustic impedance is 53.1 MRayl.", "The three waves' speeds in km/s are 10.34, 6.44 and 5.17 along a; 7.91, 5.17 and 5.17 along c. Over all directions they range from 5.17 to 10.34.", "Debye temperature: 943 K, from a mean speed of 6.19 km/s, which is over the single crystal's directions and weights the slowest waves most.", "Cahill's model gives 1.86 W/(m K) at 300 K for the conductivity that its lattice would have as a glass, which is roughly the least that it could have.", "In PBE+D3 it is a metal, whose electrons carry and scatter heat, so Slack's estimate is left out."]}, "run_times": {"this_calculation": ["PBE+D3 relaxation in a fixed cell for the elastic constants, 5 runs (6 atoms, 6,348 k-points, spin-polarised): from 5 s (1 step) to 81 s (4 steps) on 16 vCPUs, summing to 2.3 min."]}}